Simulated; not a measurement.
{"formula": "Na2PdCl4", "space_group": "P4/ncc", "property": "Raman spectrum", "method": {"name": "harmonic modes at Γ, from force constants, Born charges and Raman tensors by perturbation theory in r²SCAN, with Placzek's formula for a powder's areas at 532 nm and 300 K, off resonance", "program": "Our DFT code, with our own scripts for the modes, their symmetries and their areas", "known_error": "In our tests on 40 insulators, half of 110 measured Raman lines were met within 1.4%, and nine in ten within 7%; the line of largest area was the one that is measured strongest in 8 of 10 crystals (whose spectra we took from memory), and no efficiency was set against a measured one."}, "notes": ["Strongest means of largest area. Widths aren't calculated, and a narrow line may stand taller.", "Only a few kinds of bond are examined in naming a mode's motion, so it may also stretch others.", "The remaining notes are on the crystal's structure and ground state.", "In our tests on compounds of Rh, Ir, Pd, Pt or Au with oxygen or a halogen, the gap in r²SCAN was typically 30 to 50% narrower than HSE06's, which may itself be too wide."], "caution": "Some of these results are doubtful; see the notes after them.", "structure": {"origin_choice": 2, "cell": {"a": 9.597, "c": 7.437}, "sites": [["Na", "8f", 0.0571, 0.9429, 0.25], ["Pd", "4c", 0.25, 0.25, 0.0663], ["Cl", "16g", 0.0144, 0.1947, 0.0707]], "relaxed_in": "r²SCAN", "starting_structure": "a measured one from the Crystallography Open Database"}, "values": {"lines_allowed_by_symmetry": 25, "strongest_line_cm-1": 297, "strongest_line_percent_of_area": 45, "strongest_line_efficiency_1e-9_per_cm_per_sr": 400, "total_efficiency_1e-9_per_cm_per_sr": 900, "lines": [{"frequency_cm-1": 49, "symmetry": "A1g", "area_percent_of_strongest": null, "kinetic_energy_and_motion": "Cl 48%, Pd 33%, Na 19%; shifts PdCl₄ groups"}, {"frequency_cm-1": 49, "symmetry": "Eg", "area_percent_of_strongest": null, "kinetic_energy_and_motion": "Cl 53%, Pd 34%; shifts PdCl₄ groups"}, {"frequency_cm-1": 69, "symmetry": "Eg", "area_percent_of_strongest": 8, "kinetic_energy_and_motion": "Cl 52%, Pd 46%; shifts PdCl₄ groups"}, {"frequency_cm-1": 81, "symmetry": "A1g", "area_percent_of_strongest": 6, "kinetic_energy_and_motion": "Cl 39%, Pd 35%, Na 27%"}, {"frequency_cm-1": 81, "symmetry": "Eg", "area_percent_of_strongest": 36, "kinetic_energy_and_motion": "Cl 70%, Pd 18%; turns PdCl₄ groups"}, {"frequency_cm-1": 91, "symmetry": "Eg", "area_percent_of_strongest": 4, "kinetic_energy_and_motion": "Cl 56%, Na 43%"}, {"frequency_cm-1": 97, "symmetry": "B1g", "area_percent_of_strongest": "<1", "kinetic_energy_and_motion": "Cl 74%, Na 26%; bends PdCl₄ groups"}, {"frequency_cm-1": 109, "symmetry": "B2g", "area_percent_of_strongest": "<1", "kinetic_energy_and_motion": "Na 56%, Cl 44%"}, {"frequency_cm-1": 129, "symmetry": "Eg", "area_percent_of_strongest": 5, "kinetic_energy_and_motion": "Na 57%, Cl 35%"}, {"frequency_cm-1": 129, "symmetry": "B1g", "area_percent_of_strongest": 1, "kinetic_energy_and_motion": "Na 67%, Cl 33%"}, {"frequency_cm-1": 154, "symmetry": "A1g", "area_percent_of_strongest": "<1", "kinetic_energy_and_motion": "Cl 69%, Pd 29%; bends PdCl₄ groups"}, {"frequency_cm-1": 157, "symmetry": "Eg", "area_percent_of_strongest": "<1", "kinetic_energy_and_motion": "Na 59%, Cl 39%"}, {"frequency_cm-1": 160, "symmetry": "B1g", "area_percent_of_strongest": "<1", "kinetic_energy_and_motion": "Na 71%, Cl 29%"}, {"frequency_cm-1": 166, "symmetry": "A1g", "area_percent_of_strongest": "<1", "kinetic_energy_and_motion": "Na 52%, Cl 44%"}, {"frequency_cm-1": 169, "symmetry": "B2g", "area_percent_of_strongest": 2, "kinetic_energy_and_motion": "Cl 56%, Na 44%; bends PdCl₄ groups"}, {"frequency_cm-1": 169, "symmetry": "Eg", "area_percent_of_strongest": 1, "kinetic_energy_and_motion": "Na 65%, Cl 35%"}, {"frequency_cm-1": 197, "symmetry": "Eg", "area_percent_of_strongest": "<1", "kinetic_energy_and_motion": "Cl 87%; bends PdCl₄ groups"}, {"frequency_cm-1": 203, "symmetry": "B2g", "area_percent_of_strongest": 34, "kinetic_energy_and_motion": "Cl 100%; bends PdCl₄ groups"}, {"frequency_cm-1": 215, "symmetry": "Eg", "area_percent_of_strongest": "<1", "kinetic_energy_and_motion": "Cl 61%, Na 38%"}, {"frequency_cm-1": 227, "symmetry": "B1g", "area_percent_of_strongest": 2, "kinetic_energy_and_motion": "Cl 66%, Na 34%; bends PdCl₄ groups"}, {"frequency_cm-1": 262, "symmetry": "B1g", "area_percent_of_strongest": 3, "kinetic_energy_and_motion": "Cl 99%; stretches Pd–Cl antisymmetrically"}, {"frequency_cm-1": 264, "symmetry": "B2g", "area_percent_of_strongest": 18, "kinetic_energy_and_motion": "Cl 100%; stretches Pd–Cl antisymmetrically"}, {"frequency_cm-1": 297, "symmetry": "A1g", "area_percent_of_strongest": 100, "kinetic_energy_and_motion": "Cl 100%; stretches Pd–Cl symmetrically"}, {"frequency_cm-1": 314, "symmetry": "Eg", "area_percent_of_strongest": "<1", "kinetic_energy_and_motion": "Cl 56%, Pd 44%; stretches Pd–Cl antisymmetrically"}, {"frequency_cm-1": 322, "symmetry": "Eg", "area_percent_of_strongest": "<1", "kinetic_energy_and_motion": "Cl 57%, Pd 42%; stretches Pd–Cl antisymmetrically"}], "optical_modes_by_where_symmetry_allows_them": {"Raman": "5A1g + 5B1g + 4B2g + 11Eg", "infrared": "5A2u + 10Eu", "neither Raman nor infrared": "5A1u + 6A2g + 5B1u + 4B2u"}, "mean_electronic_permittivity": 2.93}, "ground_state": {"method": "r²SCAN", "program": "our DFT code", "energy_above_hull_meV_per_atom": 0, "magnetic_order": "none"}, "notes_on_the_results": {"notes": ["Its lines under 50 cm⁻¹ aren't counted among the strongest, in the shares or in the efficiencies. They lie close to the laser's own line, and their areas go nearly as the inverse square of an unsure frequency. As calculated, and in percent of the strongest line above 50 cm⁻¹, those areas are 5 at 49 and 13 at 49 cm⁻¹.", "In the vibration at 297 cm⁻¹, with the largest move of an atom taken as 0.1 Å, the first-order changes of length include +0.10 Å for Pd–Cl (2.32 Å long) and −0.04 to 0.00 Å for Na–Cl (2.79 to 2.81 Å long, and changing most at 2.81).", "With a least direct gap of only 1.47 eV in r²SCAN, the Raman strengths are rough, and in our test a gap of 1.2 eV gave ZnO the wrong strongest line. They grow fast as a gap narrows, so any error in the gap shows in them, and a laser of 2.33 eV that is near the real gap, or above it, gives other strengths, by resonance.", "A separate calculation of its harmonic spectrum, by frozen waves, found no imaginary mode at its own wavevectors.", "The remaining notes are on the crystal's structure and ground state.", "Only estimates put some other structures of this formula higher, so one may still be lower. They rest on stored DFT results in ABINIT's r²SCAN, shifted by a fit to the scale of our DFT code's r²SCAN. Only the shift depends on structures that a learned potential relaxed."]}, "run_times": {"this_property": ["Our DFT code, r²SCAN DFPT Γ-point phonons, permittivity and Born charges with their ground state (28 atoms, 54 k-points, further k-points of its own for the field's response): 5.7 min on 16 vCPUs (Intel Xeon).", "Our DFT code, r²SCAN DFPT Raman tensors and χ⁽²⁾ with their ground state (28 atoms, 3×3×3 k-mesh, further k-points of its own for the field's response): 12 min on 16 vCPUs (Intel Xeon).", "Together these used 4.7 vCPU-hours."]}}